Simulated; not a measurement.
{"formula": "K2NbBr4Cl2", "space_group": "C2/m", "property": "lattice thermal conductivity", "of": {"temperature_K": 300}, "method": {"name": "harmonic phonons by finite displacements in r²SCAN+rVV10", "program": "Our DFT code for the forces and phonopy 4.13 for the interpolation, with our own scripts for the force constants and sums", "known_error": "In our tests of r²SCAN, 11 of 136 crystals with a measured structure had an imaginary mode, and in 7 crystals whose lowest mode was at 20i to 73i cm⁻¹, VASP's lay within 9 cm⁻¹ of it."}, "notes": ["Its magnetic state has less symmetry than its space group, as has any distortion that comes with it, which can split modes, and where it makes two kinds of one named point, the softer is listed.", "The remaining notes are on the crystal's structure and ground state.", "Without a U, the gap in r²SCAN+rVV10 of a compound with moments on an open d shell can be several times too narrow.", "r²SCAN+rVV10 can choose the wrong magnetic order, or give one to a crystal that really has none."], "caution": "Some of these results are doubtful; see the notes after them.", "structure": {"cell": {"a": 12.067, "b": 7.49, "c": 7.571, "beta": 129.49}, "sites": [["K", "4i", 0.2495, 0, 0.7725], ["Nb", "2a", 0, 0, 0], ["Br", "8j", 0.032, 0.2446, 0.2735], ["Cl", "4i", 0.2508, 0, 0.2016]], "relaxed_in": "r²SCAN+rVV10", "starting_structure": "a calculated one, made by putting other elements into a structure from the Materials Project or the Crystallography Open Database and relaxing it with the learned potential PET-OMat"}, "values": {"conductivity_W_per_m_K": null}, "ground_state": {"method": "r²SCAN+rVV10", "program": "our DFT code", "energy_above_hull_meV_per_atom": 0, "magnetic_order": "antiferromagnetic"}, "notes_on_the_results": {"notes": ["No conductivity was calculated, since the Boltzmann equation needs every phonon to be real.", "There are imaginary modes at 2 of the 8 wavevectors that were calculated. The lowest calculated mode is 21i cm⁻¹ at Γ. It has 58% of its kinetic energy on Br, 28% on Cl and 14% on K. Cl moves furthest. So the crystal would probably distort at 0 K, unless zero-point motion prevents it. Heat can make such a structure stable, which harmonic phonons can't show."]}, "run_times": {"this_property": ["Our DFT code, r²SCAN+rVV10 single point, 136 runs (spin-polarised): from 23 s (18 atoms, 108 k-points) to 4.9 min (36 atoms, 54 k-points) on 16 vCPUs, summing to 2.8 h.", "Our DFT code, PBEsol+U single point, 4 runs (18 atoms, spin-polarised): from 22 s to 39 s (both of those: 12 k-points, light settings) on 4 vCPUs (Intel Xeon), summing to 2.0 min.", "Our DFT code, PBEsol+U search for the lowest filling of the orbitals, 2 runs (18 atoms, 4 k-points, spin-polarised, light settings): 19 to 55 s each on 4 vCPUs (Intel Xeon).", "Our DFT code, PBEsol+U relaxation, 3 runs (18 atoms, spin-polarised): from 11 s (24 k-points, 3 steps) to 36 s (24 k-points, 9 steps) on 16 vCPUs, summing to 64 s.", "Our DFT code, PBEsol+U single point with band energies, 2 runs (18 atoms, 80 k-points, spin-polarised): 23 s (bands at 72 k-points) and 25 s (bands at 30 k-points) on 16 vCPUs.", "Our DFT code, PBEsol+U DFPT permittivity and Born charges with their ground state (18 atoms, 36 k-points, further k-points of its own for the field's response, spin-polarised): 84 s on 16 vCPUs (AMD EPYC).", "phonopy, phonon spectrum and thermal properties from given force constants (9 atoms): 3 s on 4 vCPUs (AMD EPYC).", "phonopy, phonon density of states from given force constants (9 atoms): 2 s on 4 vCPUs (AMD EPYC).", "Together these used 46 vCPU-hours."]}}